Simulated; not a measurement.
{"material": "amorphous Sn₅₇Al₃₅Zn₈ oxide", "nominal_atomic_percent": {"Al": 12.75, "O": 63.57, "Sn": 20.77, "Zn": 2.91}, "how_its_cells_were_made": "The learned potential PET-MAD-S 1.6 cooled 6 melts of about 99 atoms (starting temperature 3400 to 3600 K) at 75 to 78 K/ps, with its pressure corrected to DFT's, to 45% of their starting temperature, and then to 300 K in a few ps. VASP, in r²SCAN+rVV10 without spin, then relaxed each glass's atoms and volume at 0 K. Springs kept the hot anions from pairing. So fast a quench leaves more disorder than a real glass has, and the composition may really crystallise or unmix.", "cells": 6, "density": {"method": "The volume that VASP's r²SCAN+rVV10 gave after the learned potential's quench.", "known_error": "It was 4% from the measured density (root mean square) in 45 oxide glasses and dense films.", "g_per_cm3": 5.64}, "thermal_conductivity": {"method": "Calculated by the harmonic theory of Allen and Feldman, in r²SCAN+rVV10 without spin, by our plane-wave PAW DFT code. That relaxed each cell's atoms again at its volume, to 0.003 eV/Å, and found its force constants by perturbation theory, at 500 eV and Γ. They were interpolated to 4×4×4 wavevectors, with the long-ranged forces of the Born charges. A mode's diffusivity sums its couplings to the others by the heat flux, and we gave that sum's delta function a Gaussian's standard deviation of 1.2 to 1.4 meV, which is four spacings of the lower half of the modes. The modes have Bose–Einstein statistics, and the structure is frozen at every temperature. Anharmonicity, the long free paths of sound waves, any electrons' heat and a film's interfaces are left out.", "known_error": "It usually reads low, and it failed its check on films. For about 55 bulk oxide glasses at room temperature, it gave a median 0.8 of the measured value, and 0.65 to 1.1 for eight in ten. About a quarter of those were measured as diffusivities, which we multiplied by our own heat capacities. For 19 oxide and nitride films the median was 0.8 too, but that range was 0.5 to 1.6, and it predicted the changes between one laboratory's films no better than assuming none. In–Zn and In–Ga–Zn oxides read 0.45 to 0.75, and no oxide of Hf or Zr could be checked. Other temperatures are nearly unchecked, and the cold values can be much lower still, as Si₃N₄'s was at 100 K.", "numerical_tests": "In tests on three to fourteen oxide cells each, other k-points, a higher cutoff or HSE06 moved the value at 300 K by under 2%. Twice the atoms moved Al₂O₃'s by 2%, and SiO₂'s by −1 ± 8%. VASP's force constants, with our own sum, agreed within 3% in two cells.", "at_300_k_w_per_m_k": 0.872, "its_standard_error_over_the_cells": 0.02, "by_cell_at_300_k_w_per_m_k": {"1": 0.89, "2": 0.951, "3": 0.835, "4": 0.833, "5": 0.897, "6": 0.827}, "thermal_diffusivity_at_300_k_mm2_per_s": 0.346, "by_temperature_w_per_m_k": {"100 K": 0.419, "150 K": 0.589, "200 K": 0.715, "250 K": 0.806, "300 K": 0.872, "400 K": 0.956, "500 K": 1.0, "600 K": 1.03}}, "minimum_thermal_conductivity": {"method": "Cahill and Pohl's formula, for comparison, with the speeds of sound from Voigt's averages of VASP's r²SCAN+rVV10 elastic constants. For those a learned potential proposed how the ions follow a strain.", "known_error": "For about 75 oxides and nitrides, the value at 300 K was a median 1.0 times the measured one, and 0.7 to 1.6 for eight in ten. Such cells' Young's moduli average about a fifth under the measured ones, so the speeds are probably a tenth low.", "longitudinal_and_transverse_speeds_km_per_s": [6.03, 3.21], "at_300_k_w_per_m_k": 1.1, "at_high_temperature_w_per_m_k": 1.3}, "thermodynamics": {"method": "Our harmonic sums over the same r²SCAN+rVV10 modes of our DFT code, at constant volume.", "known_error": "They weren't checked against measurements. They leave out anharmonicity, expansion, the glass transition and the configurational entropy.", "heat_capacity_j_per_g_k": {"100 K": 0.166, "150 K": 0.261, "200 K": 0.34, "250 K": 0.401, "300 K": 0.447, "400 K": 0.508, "500 K": 0.543, "600 K": 0.564}, "vibrational_entropy_at_300_k_j_per_k_and_mole_of_atoms": 17.4, "zero_point_energy_mev_per_atom": 75.4}, "vibrations": {"method": "Our sums over the same harmonic r²SCAN+rVV10 modes and Allen–Feldman diffusivities of our DFT code, with the cells pooled. A participation ratio is 1 where all atoms share a mode's energy equally.", "known_error": "They weren't checked against measurements. In four cells of various glasses, VASP's wavenumbers agreed within about 5 cm⁻¹ (root mean square). So small a cell describes the lowest band poorly, and overstates a localised mode's participation ratio.", "columns": ["per cent of the modes", "their mean diffusivity in mm²/s", "per cent of the conductivity at 300 K", "their mean participation ratio at Γ", "per cent of the infrared intensity at Γ, by the Born charges of every cell"], "by_wavenumber_per_cm": {"0 to 50": [0.8, 1.486, 4.5, 0.15, 0.1], "50 to 100": [5.4, 0.568, 12.3, 0.23, 0.7], "100 to 150": [8.5, 0.458, 15.1, 0.26, 1.4], "150 to 200": [8.3, 0.415, 13.0, 0.34, 2.8], "200 to 250": [8.0, 0.359, 10.5, 0.4, 5.3], "250 to 300": [7.6, 0.319, 8.4, 0.41, 6.6], "300 to 350": [7.0, 0.283, 6.5, 0.39, 6.7], "350 to 400": [6.7, 0.265, 5.5, 0.37, 6.8], "400 to 450": [6.4, 0.258, 4.7, 0.36, 7.2], "450 to 500": [6.3, 0.256, 4.3, 0.34, 8.3], "500 to 550": [6.5, 0.261, 4.1, 0.33, 13.3], "550 to 600": [5.9, 0.26, 3.4, 0.31, 10.7], "600 to 650": [5.4, 0.245, 2.7, 0.27, 9.4], "650 to 700": [4.9, 0.233, 2.0, 0.24, 5.9], "700 to 750": [4.4, 0.201, 1.4, 0.19, 5.2], "750 to 800": [3.8, 0.173, 1.0, 0.15, 4.4], "800 to 850": [2.3, 0.125, 0.4, 0.09, 2.5], "850 to 900": [1.3, 0.104, 0.1, 0.06, 1.7], "900 to 950": [0.4, 0.035, 0.0, 0.03, 0.5], "950 to 1000": [0.2, 0.04, 0.0, 0.02, 0.5]}}, "dielectric_response": {"method": "Perturbation theory in r²SCAN+rVV10 by our DFT code, on a shifted 2×2×2 mesh, with the ions' part from the harmonic modes at Γ. One soft mode can dominate that part in a cell, so these are medians over every cell.", "known_error": "These weren't themselves checked against measurements. In 356 oxide cells both constants were a median 2% above those of a method in VASP, whose static constant erred by about 25% against measured oxides. That one was 1.6 to 1.8 times too high for five of nine films with much La or Zr, and only 0.4 to 0.6 of the four highest measured constants, those of Nb₂O₅, SrTa₂O₆, LaLuO₃ and a bismuth borate.", "electronic_dielectric_constant": 3.85, "static_dielectric_constant": 12.7, "mean_born_charges_e": {"Al": 2.96, "O": -2.02, "Sn": 4.04, "Zn": 2.21}}, "run_times": ["r²SCAN+rVV10 relaxation, perturbation theory with a field and Allen–Feldman sums in our DFT code, 6 runs (96 to 104 atoms): 440 to 603 s each on 16 vCPUs (AMD EPYC)."]}